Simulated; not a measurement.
{"formula": "CrN", "space_group": "Pmmn", "property": "the elastic constants, and the bulk, shear and Young's moduli", "method": {"name": "small strains, starting from the crystal as relaxed in PBE", "program": "our DFT code", "run_in": "PBE", "as_run": ["Our DFT code strained the relaxed crystal, in PBE."], "by_quantity": ["elastic constant C₁₁, elastic constant C₁₂, elastic constant C₁₃, elastic constant C₃₃, elastic constant C₄₄, elastic constant C₆₆: PBE; in the listed cell's axes, as a mean over any domains of the calculated Pmmn structure"], "in_general": "The cell is strained slightly along each independent direction, its atoms are relaxed, and the elastic constants are read from the stresses, in the ground state's own method and magnetic order. The moduli are Hill's means for a dense polycrystal at 0 K. They say how a perfect crystal gives at first, and nothing of when it yields or breaks. Our DFT code, VASP or ABINIT gives the forces and stresses, and our own scripts fit the constants to them. Outside our DFT code they also relax the atoms, and they correct VASP's stress for its cutoff."}, "notes": ["Our DFT code strained the relaxed crystal, in PBE."], "values": {"bulk_modulus_in_GPa": 251, "shear_modulus_in_GPa": 153, "Young's_modulus_in_GPa": 381}, "structure": {"origin_choice": 2, "cell": {"a": 2.996, "b": 4.089, "c": 2.857}, "sites": [["Cr", "2a", 0.25, 0.25, 0.2056], ["N", "2b", 0.25, 0.75, 0.2847]], "relaxed_in": "PBE", "starting_structure": "a measured one from the Crystallography Open Database"}, "notes_on_the_results": {"notes": ["Elastic constants in GPa (atoms relaxed under strains of about 2%, x along a and y in the plane of a and b): C₁₁ = 526, C₁₂ = 106, C₁₃ = 194, C₂₂ = 503, C₂₃ = 102, C₃₃ = 435, C₄₄ = 100, C₅₅ = 219, C₆₆ = 126.", "A polycrystal, by Hill's mean: bulk modulus 251 GPa, shear modulus 153 GPa, Young's modulus 381 GPa, Poisson's ratio 0.25."]}, "run_times": {"this_calculation": ["Our DFT code, PBE relaxation in a fixed cell for the elastic constants, 7 runs (8 atoms, 4,692 k-points, spin-polarised): from 2.2 min (4 steps) to 8.6 min (5 steps) on 16 vCPUs (Intel Xeon), summing to 30 min."]}}